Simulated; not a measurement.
{"material": "MoIr₃ on Ga₂AsSb(001)", "family": "metallic compounds on III–V and II–VI semiconductors", "design": {"semiconductor": "Ga2AsSb", "face": "(001)", "contact": "MoIr3"}, "name": "MoIr₃ on Ga₂AsSb(001)", "semiconductor": "Ga2AsSb", "semiconductor_face": "(001)", "contact": "MoIr3", "contact_structure": "relaxed from COD 1523680", "contact_space_group": "P6_3/mmc", "spin": "none, so any magnetic order is left out", "terminating_element": null, "segregated_element": null, "method": "Periodic cells of alternating semiconductor and contact, each with two interfaces and its own orientation of the contact, which takes the strain. The learned potential PET-MAD chose each cell's endings and arrangement. Our DFT code then relaxed all but the semiconductor's middle in r²SCAN (PAW, 480 eV). A barrier joins r²SCAN's Fermi level to the bulk's HSE06 band edges through the electrostatic potential in that middle, with spin–orbit coupling in the valence edge. It and the interface energy are means of the cell's two interfaces. The interface energy is against the bulk semiconductor and the strained contact, whose strain energy is the learned potential's, at the chemical potentials given, which are in the middle of any range that is left free, and against the pure element for any added atoms. That with no reservoir has each cell at the potentials that favour it least, of those that the two crystals allow with the difference between the two mixed elements held as given. A relaxation has settled once its forces are under 0.12 eV/Å and the next step promises under 0.03 eV, or once they are under 0.35 eV/Å and two steps have gained under 0.03 eV.", "check_against_measurements": {"summary": "This method failed its comparison with measurements on such contacts. Against 47 published barriers of cleanly laid contacts on III–V crystals, nearly all pure metals and two on an antimony-covered face, it was 0.30 eV off (root mean square), and 0.19 eV too low on average. The difference between two contacts on one crystal was 0.22 eV off, which is worse than the 0.17 eV of predicting none, though the difference between two semiconductors under one metal did beat that. These compounds, the ordered alloys and interface energies are unchecked. So these values are this method's, and aren't known to be a real contact's.", "properties": {}}, "notes": ["with one cell, the barrier is that of the arrangement found, and another search could give a different one", "arsenic's chemical potential is against its layers as r²SCAN relaxed them, which lie much further apart than in grey arsenic", "every interface is clean and at 0 K; the search lets the outer 3 to 4 Å of each crystal mix, which for a reactive metal can take up most or all of the contact, as that may be only 11 Å thick", "the search is short and can miss the lowest arrangement, and the barriers have no image lowering or band bending", "the k-mesh is shifted to leave out the zone's centre, so states at a band's very edge aren't sampled; a negative barrier means that the Fermi level lies in the band, and its size is rough", "VASP supplied the band edges' small steps from the k-mesh to the true extrema, and the spin–orbit shift", "the two mixed elements' chemical potentials differ as the energies of formation of GaAs and GaSb do, or as nearly as the contact allows", "Ga₂AsSb is an ordered crystal, which stands for the alloy with equal parts", "a parent compound's calculated gap is 0.2 to 0.4 eV too narrow, so this crystal's is probably narrower than the real alloy's"], "caution": "Some of these results are doubtful; see the notes after them.", "electron_barrier_eV": 0.11, "hole_barrier_eV": 0.3, "hse06_band_gap_eV": 0.41, "interface_energy_J_per_m2": 1.06, "interface_energy_with_no_reservoir_J_per_m2": 1.21, "values_are": "means over the cells", "cells_without_a_result": 0, "barrier_standard_error_eV": 0.14, "barrier_standard_error_is": "from the 0.14 eV by which such a contact's cells usually scatter", "chemical_potentials_against_the_elements_eV": {"Ga": -0.2, "As": -0.63, "Sb": -0.2, "Mo": -0.72, "Ir": -0.24}, "cells": [{"contact_face": "(11-20)", "contact_strains_percent": [6.4, -2.0], "area_angstrom2": 87.2, "formula": "As18Ga42Ir65Mo20Sb22", "electron_barrier_eV": 0.11, "hole_barrier_eV": 0.3, "interface_energy_J_per_m2": 1.06, "rough_electron_barriers_at_the_semiconductors_upper_and_lower_faces_from_the_field_in_its_middle_eV": [0.18, 0.04], "depth_of_the_deepest_atom_whose_bonding_differs_from_the_bulks_angstrom": 4.3, "k_mesh": [4, 4, 1], "largest_force_eV_per_angstrom": 0.034, "relaxation_settled": true, "thickest_mixed_layer_angstrom": 0.6, "contact_atoms": 85, "contact_atoms_over_3.6_angstrom_from_the_semiconductors": 52, "structure_from_the_learned_potential": {"lattice_angstrom": [[4.176, 8.351, 0.0], [-8.351, 4.176, 0.0], [0.428, 3.123, 38.095]], "species": ["Ir", "Ir", "Ir", "Ir", "Ir", "Ir", "Ir", "Ir", "Mo", "Ir", "Ir", "Mo", "Mo", "Ir", "Mo", "Ir", "Ga", "Ga", "Ga", "Ir", "Ir", "Ir", "Ir", "Ir", "Ga", "Ga", "Ga", "Ga", "Sb", "Sb", "Sb", "Sb", "Sb", "Ga", "Ga", "Ga", "Ga", "Ga", "As", "As", "As", "As", "As", "Ga", "Ga", "Ga", "Ga", "Ga", "Sb", "Sb", "Sb", "Sb", "Sb", "Ga", "Ga", "Ga", "Ga", "Ga", "As", "As", "As", "As", "As", "Ga", "Ga", "Ga", "Ga", "Ga", "Sb", "Sb", "Sb", "Sb", "Sb", "Ga", "Ga", "Ga", "Ga", "Ga", "As", "As", "As", "As", "As", "Ga", "Ga", "Ga", "Ga", "Ga", "Sb", "Sb", "Sb", "Sb", "Sb", "Sb", "Ga", "As", "Ga", "Sb", "Ga", "Ga", "As", "Ga", "As", "Ir", "Ir", "Ir", "Ir", "Ir", "Ir", "Ir", "Ir", "Mo", "Mo", "Mo", "Ir", "Ir", "Mo", "Ir", "Ir", "Ir", "Ir", "Ir", "Ir", "Ir", "Ir", "Ir", "Ir", "Ir", "Ir", "Mo", "Mo", "Mo", "Mo", "Ir", "Ir", "Ir", "Ir", "Ir", "Ir", "Ir", "Ir", "Ir", "Ir", "Ir", "Ir", "Mo", "Mo", "Mo", "Mo", "Ir", "Ir", "Ir", "Ir", "Ir", "Ir", "Ir", "Ir", "Ir", "Ir", "Ir", "Ir", "Mo", "Mo", "Mo", "Mo", "Ir", "Ir"], "cartesian_positions_angstrom": [[-0.038, 7.98, -15.513], [1.776, 4.495, -15.443], [-4.21, 10.074, -15.424], [-2.096, 3.835, -15.392], [-0.335, 0.359, -15.397], [-4.509, 2.436, -15.343], [-6.284, 5.944, -15.309], [-2.412, 6.587, -15.289], [2.157, 7.037, -14.15], [-2.46, 1.315, -14.11], [-2.163, 9.059, -14.11], [-6.611, 3.459, -14.09], [-0.074, 2.711, -14.022], [-0.228, 5.597, -14.046], [-4.451, 7.59, -13.998], [-4.224, 4.865, -13.948], [-0.075, 8.03, -12.992], [-2.034, 4.307, -12.813], [1.754, 4.479, -12.808], [-4.382, 10.006, -12.745], [-0.373, 0.375, -12.666], [-0.449, 10.619, -12.615], [-6.279, 6.078, -12.505], [-2.24, 6.743, -12.4], [-2.035, 2.108, -11.732], [-2.225, 9.099, -11.564], [-6.365, 3.728, -11.494], [2.149, 7.148, -11.459], [-4.244, 6.329, -10.689], [0.312, 2.006, -10.452], [-0.238, 6.36, -10.385], [-4.066, 10.378, -10.026], [-4.017, 2.098, -10.019], [-4.144, 4.377, -8.762], [-0.009, 4.2, -8.792], [-4.252, 8.142, -8.674], [-0.085, 8.261, -8.57], [0.107, 0.11, -8.578], [-6.173, 4.216, -7.259], [2.034, 4.16, -7.324], [2.096, 8.352, -7.301], [-2.073, 4.202, -7.356], [-2.167, 8.313, -7.249], [-2.088, 10.441, -5.904], [-6.272, 6.284, -5.89], [2.094, 6.263, -5.916], [-2.094, 2.103, -5.929], [-2.08, 6.237, -5.895], [-4.176, 2.088, -4.326], [-4.176, 6.264, -4.326], [-4.176, 10.439, -4.326], [0.0, 2.088, -4.326], [0.0, 6.264, -4.326], [-4.176, 4.176, -2.748], [-4.176, 8.351, -2.748], [0.0, 0.0, -2.748], [0.0, 4.176, -2.748], [0.0, 8.351, -2.748], [-6.264, 4.176, -1.374], [2.088, 4.176, -1.374], [2.088, 8.351, -1.374], [-2.088, 4.176, -1.374], [-2.088, 8.351, -1.374], [-2.088, 10.439, 0.0], [-6.264, 6.264, 0.0], [2.088, 6.264, 0.0], [-2.088, 2.088, 0.0], [-2.088, 6.264, 0.0], [-4.176, 2.088, 1.579], [-4.176, 6.264, 1.579], [-4.176, 10.439, 1.579], [0.0, 2.088, 1.579], [0.0, 6.264, 1.579], [-4.176, 4.176, 3.158], [-4.176, 8.351, 3.158], [0.0, 0.0, 3.158], [0.0, 4.176, 3.158], [0.0, 8.351, 3.158], [-6.264, 4.176, 4.531], [2.088, 4.176, 4.531], [2.088, 8.351, 4.531], [-2.088, 4.176, 4.531], [-2.088, 8.351, 4.531], [-2.146, 10.451, 5.887], [-6.08, 6.242, 5.915], [2.11, 6.319, 5.981], [-2.041, 2.08, 5.862], [-2.155, 6.32, 6.02], [-4.166, 5.573, 7.558], [0.082, 1.373, 7.275], [-0.011, 9.955, 7.309], [0.031, 7.023, 7.513], [-4.149, 10.987, 7.618], [1.168, 4.393, 9.501], [-0.788, 10.672, 9.703], [-2.136, 8.301, 9.814], [0.011, 1.872, 9.807], [-4.606, 7.276, 9.968], [0.324, 7.005, 10.277], [-4.164, 10.794, 10.503], [1.814, 9.581, 10.472], [-5.869, 4.497, 10.525], [-2.056, 4.577, 10.646], [2.564, 4.865, 11.76], [-2.024, 9.742, 11.786], [-1.664, 6.901, 11.791], [-3.712, 2.819, 11.795], [0.115, 3.475, 11.802], [2.14, 7.606, 11.813], [0.4, 0.563, 11.821], [-4.084, 5.574, 11.855], [-6.196, 6.592, 13.113], [0.443, 5.895, 13.099], [-1.666, 1.704, 13.114], [-3.752, 7.977, 13.163], [0.077, 8.682, 13.156], [-4.072, 10.734, 13.182], [-1.988, 4.499, 13.164], [-5.827, 3.815, 13.166], [-1.994, 9.711, 14.498], [-1.658, 6.938, 14.496], [-3.754, 2.756, 14.496], [2.508, 4.833, 14.507], [-4.075, 5.531, 14.526], [2.171, 7.62, 14.508], [0.074, 3.446, 14.517], [0.424, 0.679, 14.516], [-4.108, 10.769, 15.866], [-6.198, 6.587, 15.839], [0.087, 8.672, 15.837], [-1.996, 4.501, 15.883], [-5.832, 3.809, 15.855], [-3.744, 7.979, 15.846], [-1.644, 1.708, 15.858], [0.442, 5.875, 15.845], [0.429, 0.671, 17.232], [2.516, 4.841, 17.236], [2.172, 7.624, 17.235], [0.09, 3.451, 17.235], [-2.003, 9.707, 17.257], [-4.093, 5.548, 17.248], [-3.754, 2.751, 17.23], [-1.658, 6.937, 17.251], [0.078, 8.67, 18.602], [-2.013, 4.505, 18.59], [-4.082, 10.753, 18.606], [-6.176, 6.592, 18.602], [-1.658, 1.717, 18.58], [0.432, 5.895, 18.604], [-5.829, 3.797, 18.593], [-3.738, 7.976, 18.619], [-3.753, 2.76, 19.92], [-1.661, 6.939, 19.969], [-2.0, 9.707, 19.985], [-4.091, 5.547, 19.97], [2.182, 7.609, 19.968], [0.088, 3.467, 19.977], [0.429, 0.67, 19.955], [2.52, 4.844, 19.997], [-4.089, 10.737, 21.38], [-6.19, 6.606, 21.351], [0.097, 8.664, 21.359], [-2.012, 4.521, 21.316], [-5.841, 3.804, 21.309], [-3.748, 7.982, 21.408], [-1.658, 1.698, 21.304], [0.442, 5.897, 21.381]]}, "structure_relaxed_in_r2scan": {"lattice_angstrom": [[4.176, 8.351, 0.0], [-8.351, 4.176, 0.0], [0.425, 3.112, 38.036]], "species": ["Ir", "Ir", "Ir", "Ir", "Ir", "Ir", "Ir", "Ir", "Mo", "Ir", "Ir", "Mo", "Mo", "Ir", "Mo", "Ir", "Ga", "Ga", "Ga", "Ir", "Ir", "Ir", "Ir", "Ir", "Ga", "Ga", "Ga", "Ga", "Sb", "Sb", "Sb", "Sb", "Sb", "Ga", "Ga", "Ga", "Ga", "Ga", "As", "As", "As", "As", "As", "Ga", "Ga", "Ga", "Ga", "Ga", "Sb", "Sb", "Sb", "Sb", "Sb", "Ga", "Ga", "Ga", "Ga", "Ga", "As", "As", "As", "As", "As", "Ga", "Ga", "Ga", "Ga", "Ga", "Sb", "Sb", "Sb", "Sb", "Sb", "Ga", "Ga", "Ga", "Ga", "Ga", "As", "As", "As", "As", "As", "Ga", "Ga", "Ga", "Ga", "Ga", "Sb", "Sb", "Sb", "Sb", "Sb", "Sb", "Ga", "As", "Ga", "Sb", "Ga", "Ga", "As", "Ga", "As", "Ir", "Ir", "Ir", "Ir", "Ir", "Ir", "Ir", "Ir", "Mo", "Mo", "Mo", "Ir", "Ir", "Mo", "Ir", "Ir", "Ir", "Ir", "Ir", "Ir", "Ir", "Ir", "Ir", "Ir", "Ir", "Ir", "Mo", "Mo", "Mo", "Mo", "Ir", "Ir", "Ir", "Ir", "Ir", "Ir", "Ir", "Ir", "Ir", "Ir", "Ir", "Ir", "Mo", "Mo", "Mo", "Mo", "Ir", "Ir", "Ir", "Ir", "Ir", "Ir", "Ir", "Ir", "Ir", "Ir", "Ir", "Ir", "Mo", "Mo", "Mo", "Mo", "Ir", "Ir"], "cartesian_positions_angstrom": [[-0.039, 7.991, -15.496], [1.787, 4.491, -15.415], [-4.218, 10.067, -15.399], [-2.11, 3.834, -15.373], [-0.314, 0.343, -15.392], [-4.509, 2.426, -15.33], [-6.283, 5.972, -15.29], [-2.413, 6.566, -15.283], [2.134, 7.03, -14.081], [-2.439, 1.302, -14.138], [-2.143, 9.024, -14.11], [-6.605, 3.446, -14.074], [-0.092, 2.748, -13.988], [-0.23, 5.58, -14.058], [-4.458, 7.604, -13.976], [-4.2, 4.864, -13.957], [-0.036, 8.047, -12.951], [-2.026, 4.296, -12.777], [1.78, 4.484, -12.794], [-4.301, 10.046, -12.749], [-0.376, 0.39, -12.671], [-0.424, 10.632, -12.635], [-6.278, 6.054, -12.484], [-2.192, 6.74, -12.347], [-2.062, 2.081, -11.738], [-2.196, 9.104, -11.565], [-6.366, 3.706, -11.501], [2.167, 7.075, -11.449], [-4.238, 6.344, -10.704], [0.305, 2.004, -10.449], [-0.227, 6.318, -10.41], [-3.99, 10.447, -10.006], [-4.05, 2.089, -10.011], [-4.156, 4.404, -8.772], [-0.026, 4.185, -8.79], [-4.242, 8.161, -8.696], [-0.11, 8.22, -8.588], [0.074, 0.157, -8.547], [-6.18, 4.22, -7.246], [2.038, 4.167, -7.33], [2.066, 8.349, -7.294], [-2.089, 4.19, -7.348], [-2.176, 8.301, -7.245], [-2.088, 10.436, -5.908], [-6.27, 6.29, -5.891], [2.092, 6.26, -5.918], [-2.101, 2.1, -5.926], [-2.079, 6.229, -5.894], [-4.176, 2.088, -4.326], [-4.176, 6.264, -4.326], [-4.176, 10.439, -4.326], [0.0, 2.088, -4.326], [0.0, 6.264, -4.326], [-4.176, 4.176, -2.748], [-4.176, 8.351, -2.748], [0.0, 0.0, -2.748], [0.0, 4.176, -2.748], [0.0, 8.351, -2.748], [-6.264, 4.176, -1.374], [2.088, 4.176, -1.374], [2.088, 8.351, -1.374], [-2.088, 4.176, -1.374], [-2.088, 8.351, -1.374], [-2.088, 10.439, 0.0], [-6.264, 6.264, 0.0], [2.088, 6.264, 0.0], [-2.088, 2.088, 0.0], [-2.088, 6.264, 0.0], [-4.176, 2.088, 1.579], [-4.176, 6.264, 1.579], [-4.176, 10.439, 1.579], [0.0, 2.088, 1.579], [0.0, 6.264, 1.579], [-4.176, 4.176, 3.158], [-4.176, 8.351, 3.158], [0.0, 0.0, 3.158], [0.0, 4.176, 3.158], [0.0, 8.351, 3.158], [-6.264, 4.176, 4.531], [2.088, 4.176, 4.531], [2.088, 8.351, 4.531], [-2.088, 4.176, 4.531], [-2.088, 8.351, 4.531], [-2.122, 10.456, 5.891], [-6.097, 6.235, 5.911], [2.094, 6.328, 6.013], [-2.04, 2.074, 5.858], [-2.155, 6.333, 6.018], [-4.156, 5.546, 7.519], [0.075, 1.381, 7.289], [0.006, 9.993, 7.337], [-0.002, 7.091, 7.517], [-4.131, 11.017, 7.615], [1.171, 4.403, 9.519], [-0.884, 10.757, 9.707], [-2.15, 8.301, 9.814], [-0.009, 1.884, 9.822], [-4.596, 7.249, 9.938], [0.325, 6.933, 10.277], [-4.189, 10.826, 10.486], [1.83, 9.578, 10.482], [-5.899, 4.543, 10.498], [-2.064, 4.569, 10.626], [2.591, 4.833, 11.772], [-2.025, 9.698, 11.804], [-1.673, 6.886, 11.804], [-3.719, 2.769, 11.81], [0.105, 3.475, 11.81], [2.128, 7.602, 11.829], [0.398, 0.546, 11.831], [-4.09, 5.567, 11.868], [-6.183, 6.577, 13.109], [0.441, 5.879, 13.098], [-1.662, 1.7, 13.121], [-3.742, 7.97, 13.189], [0.072, 8.648, 13.179], [-4.08, 10.703, 13.15], [-1.997, 4.482, 13.168], [-5.836, 3.769, 13.163], [-1.986, 9.707, 14.516], [-1.65, 6.919, 14.513], [-3.746, 2.748, 14.505], [2.507, 4.831, 14.501], [-4.072, 5.517, 14.532], [2.177, 7.601, 14.515], [0.081, 3.421, 14.495], [0.429, 0.67, 14.518], [-4.09, 10.757, 15.843], [-6.193, 6.564, 15.82], [0.087, 8.653, 15.828], [-1.998, 4.483, 15.862], [-5.832, 3.782, 15.837], [-3.74, 7.97, 15.831], [-1.647, 1.704, 15.844], [0.44, 5.853, 15.826], [0.44, 0.668, 17.211], [2.51, 4.806, 17.228], [2.176, 7.619, 17.222], [0.094, 3.438, 17.22], [-2.007, 9.698, 17.248], [-4.087, 5.541, 17.237], [-3.742, 2.747, 17.22], [-1.652, 6.923, 17.242], [0.086, 8.649, 18.58], [-1.997, 4.495, 18.569], [-4.093, 10.74, 18.593], [-6.181, 6.581, 18.588], [-1.65, 1.693, 18.568], [0.44, 5.877, 18.588], [-5.833, 3.784, 18.567], [-3.743, 7.968, 18.599], [-3.749, 2.738, 19.894], [-1.66, 6.932, 19.939], [-2.007, 9.694, 19.942], [-4.091, 5.533, 19.927], [2.176, 7.597, 19.935], [0.089, 3.456, 19.94], [0.428, 0.652, 19.92], [2.529, 4.837, 19.965], [-4.085, 10.72, 21.343], [-6.186, 6.556, 21.313], [0.092, 8.654, 21.346], [-2.009, 4.497, 21.283], [-5.834, 3.796, 21.29], [-3.758, 7.959, 21.39], [-1.652, 1.706, 21.272], [0.448, 5.883, 21.344]]}}], "notes_on_the_results": {"notes": ["at electron barriers under 0.19 eV the Fermi level is inside r²SCAN's own conduction band, whose electrons may hold the barrier up", "the search could add or remove atoms at the chemical potentials given, as if from a reservoir, and the interface energy includes what that gained; had the two crystals been their only source, with pure elements left over or the alloy's proportions shifted, the same cells would give 1.21 J/m², or less if those elements reacted in turn", "along (001) this ordered alloy is a stack of pure planes, and the search tried only three of each face's four endings, so which parent compound's layer meets the contact, and a surplus of up to a plane, may come from that limit or from only a slight preference"]}, "run_times": ["structure search with the learned potential PET-MAD (167 atoms): 711 s on 16 vCPUs (AMD EPYC).", "r²SCAN relaxation in our DFT code (167 atoms): 416 s on 16 vCPUs (AMD EPYC).", "r²SCAN single point in our DFT code (167 atoms): 1,889 s on 60 vCPUs (Intel Xeon)."]}